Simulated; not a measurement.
{"formula": "Cs2CdSnF6", "space_group": "P4/mmm", "property": "band gap", "method": {"name": "HSE06, without phonons or spin–orbit coupling, but for the values that name the coupling", "program": "dft", "known_error": "In our tests on 31 oxides and halides of Zn, Cd, Ga, In, Ge, Sn or Sb, HSE06's gap was nearly always narrower than the measured one, by 0.55 eV on average."}, "notes": ["The change that spin–orbit coupling makes to the gap is from HSE06 made self-consistent with it."], "values": {"band_gap_eV": 1.95, "gap_type": "indirect", "valence_top_at": "M", "conduction_bottom_at": "Z", "least_direct_gap_eV": 3.3, "least_direct_gap_at": "M", "band_gap_with_spin_orbit_eV": 1.95, "least_direct_gap_with_spin_orbit_eV": 3.05}, "structure": {"cell": {"a": 4.616, "c": 9.204}, "sites": [["Cs", "2g", 0, 0, 0.2374], ["Cd", "1c", 0.5, 0.5, 0], ["Sn", "1d", 0.5, 0.5, 0.5], ["F", "2e", 0, 0.5, 0.5], ["F", "2f", 0, 0.5, 0], ["F", "2h", 0.5, 0.5, 0.2374]], "relaxed_in": "r²SCAN", "starting_structure": "a calculated one from the Alexandria database"}, "ground_state": {"method": "r²SCAN", "program": "dft", "energy_above_hull_meV_per_atom": 75, "band_gap_eV": 1.25, "band_gap_with_spin_orbit_eV": 1.25, "magnetic_order": "none"}, "run_times": {"this_property": ["HSE06 single point (10 atoms, 64 k-points): 17 s on 16 vCPUs (Intel Xeon).", "HSE06 single point with band energies (10 atoms, 18 k-points, bands at 2 k-points): 9 s on 16 vCPUs (Intel Xeon).", "HSE06+SOC single point with band energies (10 atoms, 18 k-points, bands at 2 k-points): 47 s on 16 vCPUs (Intel Xeon).", "Together these used 19 vCPU-minutes."]}}